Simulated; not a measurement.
{"formula": "Ca2Rh2Sn", "space_group": "P4/mbm", "property": "Bader charges", "method": {"name": "r²SCAN, with Bader's analysis of the density", "program": "our DFT code", "known_error": "In our tests on over 100 crystals, our DFT code's and VASP's mean charges of an element differed by 0.01 e in the median, and by about 0.3 e at most, in perchlorates, where our DFT code's match a calculation with all the electrons."}, "notes": ["A Bader charge is not an oxidation state: in a salt it's usually smaller, and in an alloy it also counts how the atoms share the space.", "Our own script averages the atoms' charges, and gives any maximum of the density on a bond between two like atoms of a non-metal or metalloid to those atoms.", "Electrons between the atoms, as in an electride, count as an atom's unless the density has a maximum there.", "The values leave out spin–orbit coupling."], "caution": "The crystal's structure or ground state is in some doubt; see the notes after the results.", "values": {"mean_charges_e": {"Ca": 1.32, "Rh": -1.15, "Sn": -0.34}, "mean_basin_volumes_Å3": {"Ca": 13.9, "Rh": 25.8, "Sn": 28.1}}, "structure": {"cell": {"a": 6.868, "c": 4.56}, "sites": [["Ca", "4g", 0.1735, 0.6735, 0], ["Rh", "4h", 0.366, 0.866, 0.5], ["Sn", "2b", 0, 0, 0.5]], "relaxed_in": "r²SCAN", "starting_structure": "a calculated one from the Open Quantum Materials Database"}, "ground_state": {"method": "r²SCAN", "program": "our DFT code", "energy_above_hull_meV_per_atom": 85, "magnetic_order": "none"}, "notes_on_the_results": {"notes": ["The remaining notes are on the crystal's structure and ground state.", "Another structure of this formula, one from OQMD in space group C2/c, lies 81 meV per atom below the crystal."]}, "run_times": {"this_property": ["Our DFT code, r²SCAN single point with Bader charges (10 atoms, 400 k-points): 19 s on 4 vCPUs (AMD EPYC)."]}}